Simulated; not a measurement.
{"formula": "LaV2Al20", "space_group": "Fd-3m", "property": "relaxed structure and ground state", "method": {"name": "rev-vdW-DF2", "program": "VASP 6.6.1", "in_general": "The crystal is relaxed with density functional theory in VASP, a plane-wave PAW code, using rev-vdW-DF2, a nonlocal van der Waals functional, with spin. DFT starts from a learned potential's guess (PET-MAD or PET-OMat) where that lies near the starting structure, and from the starting structure too where the guess goes far. A few collinear magnetic orders are tried wherever a moment survives, and the relaxation keeps the starting symmetry unless such an order lowers it. All this is at 0 K, for perfectly ordered crystals, without zero-point energy, spin–orbit coupling or a Hubbard U. VASP gives the energies, forces and stresses, and our own optimiser moves the atoms and the cell, with the stress corrected for the finite cutoff."}, "structure": {"origin_choice": 2, "cell": {"a": 14.568}, "sites": [["La", "8a", 0.125, 0.125, 0.125], ["V", "16d", 0.5, 0.5, 0.5], ["Al", "16c", 0, 0, 0], ["Al", "48f", 0.4869, 0.125, 0.125], ["Al", "96g", 0.0586, 0.0586, 0.3262]], "relaxed_in": "rev-vdW-DF2", "starting_structure": "a measured one from the Crystallography Open Database", "before_relaxation": {"space_group": "Fd-3m", "origin_choice": 2, "cell": {"a": 14.623}, "sites": [["La", "8a", 0.125, 0.125, 0.125], ["V", "16d", 0.5, 0.5, 0.5], ["Al", "16c", 0, 0, 0], ["Al", "48f", 0.4871, 0.125, 0.125], ["Al", "96g", 0.0586, 0.0586, 0.3264]]}}, "values": {"volume_Å3_per_atom": 16.8, "density_g_per_cm3": 3.35, "formation_energy_eV_per_atom": -0.223, "band_gap_eV": 0.0, "magnetic_order": "none"}, "measured": ["Measured at 293 K: a = 14.623 Å (Kangas et al., Journal of Solid State Chemistry, 2012; COD 1562867). The relaxed volume is 1.1% smaller. In the measured cell, the relaxed fractional coordinates put every atom within 0.01 Å of its measured place."], "notes_on_the_results": {"notes": ["Relaxed LaV₂Al₂₀: space group Fd-3m, 46 atoms in the primitive cell, 16.80 Å³ per atom, 3.35 g/cm³", "Neighbours: La has 16 Al (4 at 3.15 and 12 at 3.23 Å). V has 12 Al (6 at 2.58 and 6 at 2.81 Å) [icosahedron]. Al1 has 12 Al at 3.12 Å and 2 La at 3.15 Å. Al2 has 2 V at 2.58 Å and 10 Al (2 at 2.71 and 8 at 2.85 Å). Al3 has 10 Al at 2.71 to 3.12 Å, 1 V at 2.81 Å and 1 La at 3.23 Å.", "Formation energy: −0.223 eV per atom, from double hcp La (space group P6_3/mmc), bcc V (space group Im-3m) and fcc Al (space group Fm-3m).", "Magnetism: no moments survive from a start with parallel spins.", "Band gap (rev-vdW-DF2): none, so it is a metal. The density of states at the Fermi level, averaged over about 0.1 eV, is 0.33 per eV per atom."]}, "run_times": {"this_calculation": ["The learned potential PET-OMat, first guess at the structure, which DFT may not use (46 atoms): 14 s on 4 vCPUs (AMD EPYC).", "VASP, rev-vdW-DF2 single point, 2 runs (46 atoms): 2.3 min (2×2×2 k-mesh, spin-polarised, light settings) and 3.2 min (4×4×4 k-mesh) on 32 vCPUs (AMD EPYC).", "The learned potential PET-OMat, finite-difference Hessian to precondition DFT's relaxation, 2 runs (46 atoms): 10 to 11 s each on 4 vCPUs (AMD EPYC).", "VASP, rev-vdW-DF2 relaxation, 2 runs (46 atoms): 5.2 min (3×3×3 k-mesh, 3 steps) and 13 min (4×4×4 k-mesh, 5 steps) on 32 vCPUs (AMD EPYC).", "VASP, rev-vdW-DF2 single point with band energies (46 atoms, 4×4×4 k-mesh, bands at 22 k-points): 9.3 min on 32 vCPUs (AMD EPYC).", "Together these used 18 vCPU-hours."]}}